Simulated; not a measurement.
{"formula": "Sr2RhO4", "space_group": "I4_1/acd", "property": "dilute substitutional solute", "of": {"solute": "Fe"}, "method": {"name": "r²SCAN supercell, relaxed in a fixed cell and corrected for its strain", "program": "dft", "known_error": "In pure non-magnetic metals, plain r²SCAN missed 22 measured heats of solution by 0.13 eV on average and up to 0.5, 32 changes of volume by 0.6 Å³ and up to 3.8, with transition metals' the worst, and 18 bindings with a vacancy by 0.07 eV and up to 0.2, and all three heats at saturation were 0.3 to 0.7 eV too high; no compound was checked; no magnet was checked in this functional."}, "notes": ["One atom of Fe took the place of one of Rh or Sr or O in a ferromagnetic supercell of 112 atoms that repeats every 10.9 Å, and the atoms were relaxed in the fixed cell. Each of four unlike sites was calculated.", "An element's sites are numbered in the order in which the structure lists them.", "The remaining notes are on the crystal's structure and ground state.", "Without a U, r²SCAN can turn an insulating oxide or halide with moments into a metal.", "r²SCAN can give a metal moments that are too large, or that the real one lacks, and can choose the wrong order."], "caution": "The crystal's structure or ground state is in some doubt; see the notes after the results.", "values": {"replaces": "Rh", "heat_of_solution_from_its_element_eV": -3.14, "chemical_potential_of_the_replaced_atom_for_that_heat_from_its_element_eV": -1.2, "heat_of_solution_at_saturation_eV": 0.24, "change_of_volume_Å3_per_solute_atom": -3.8, "solute_moment_μB": -3.5}, "structure": {"origin_choice": 2, "cell": {"a": 5.448, "c": 25.834}, "sites": [["Sr", "16d", 0, 0.25, 0.0508], ["Rh", "8a", 0, 0.25, 0.375], ["O", "16d", 0, 0.25, 0.2953], ["O", "16f", 0.2004, 0.4504, 0.125]], "relaxed_in": "r²SCAN", "starting_structure": "a calculated one from the Materials Project"}, "ground_state": {"method": "r²SCAN", "program": "dft", "energy_above_hull_meV_per_atom": 0, "magnetic_order": "ferromagnetic", "kind_of_order_is_decided_in_this_method": false}, "notes_on_the_results": {"notes": ["Its heat of solution on Rh is −3.14 eV, counted from ferromagnetic bcc Fe (space group Im-3m), so dissolving it gives off heat. That is for the growth of the host that favours the solute most, with a chemical potential, counted from the element at 0 K, of −1.20 eV for Rh, in equilibrium with O₂ gas at 1000 K and 1 bar and solid Sr₄RhO₆ from the Materials Project. The heat would be −0.91 eV on Sr, 3.14 eV on O1 and 3.86 eV on O2, in the growth that favours each. So those differences needn't be site preferences. The Fe prefers the site of Rh to that of Sr by 2.33 eV where the host is grown poorest in Rh, the site of Rh to that of Sr by 2.01 eV where it is poorest in Sr, and the site of Rh to that of Sr by 1.90 eV where it is poorest in O. At saturation the heat on Rh is 0.24 eV, with chemical potentials, counted from the elements at 0 K, of −2.94 eV for Fe and −0.76 eV for Rh, in equilibrium with solid Sr₂FeO₄ from the Materials Project. The higher the heat at saturation, the less dissolves. r²SCAN puts the magnetic metal Fe too low in energy beside many of its compounds, so a heat that is counted from it may be some tenths of an eV too high, above all where the solute loses its moment.", "With the Fe on Rh, relaxing moves the nearest atoms: 6 O by 0.03 Å inwards. The Fe stays on the site, and as nearest neighbours has 6 O at 1.94 to 2.02 Å. By the cell's stress and the host's bulk modulus, each atom of Fe would shrink the crystal by 3.8 Å³, or 27% of a mean atom's volume. The Fe has a moment of 3.47 μB, against the host's. It changes the crystal's net moment by −4.97 μB.", "On Sr the Fe would change the volume by −6.3 Å³, ends 0.59 Å off the site, has a moment of 3.67 μB along the host's, and has 5 O at 1.88 to 2.19 Å. On O1 it would change the volume by +23.8 Å³, ends 2.39 Å off the site, has a moment of 3.20 μB along the host's, and has 4 O at 1.86 to 1.97 Å. On O2 it would change the volume by +16.0 Å³, ends 0.85 Å off the site, has a moment of 2.65 μB along the host's, and has 3 O at 1.95 to 2.18 Å and 2 Rh at 2.32 Å.", "No site between the atoms was calculated. Each cell was relaxed again after the Fe had been pushed 0.3 Å off its place, so that no symmetry could hold it. That gained no more than 0.02 eV. A lower form may still have been missed. Zero-point motion and the entropy of vibrations are left out.", "The remaining notes are on the crystal's structure and ground state.", "The magnetic order is undecided, since the lowest states are too close to rank with confidence.", "The Rh ions lie on a symmetry axis and, by a rough count from the net moment, may have their d level partly filled. Uniform strains that split it led to no clearly lower state, but no run started from a Jahn–Teller distortion that alternates from ion to ion. So r²SCAN could have missed a gap that needs such a distortion, or an order of the orbitals or charges.", "The ground state leaves out spin–orbit coupling, which is strong on Rh, and can change or remove the moments, and with them the order and any gap."]}, "run_times": {"this_property": ["Choice of a supercell, 2 runs: 2 s each on 16 vCPUs (AMD EPYC).", "r²SCAN single point, 11 runs (spin-polarised): from 47 s (28 atoms, 384 k-points) to 3.2 min (112 atoms, 12 k-points) on 16 vCPUs, summing to 23 min.", "r²SCAN single point, 5 runs (112 atoms, 96 k-points, spin-polarised): 7.0 to 12 min each on 32 vCPUs, summing to 49 min.", "r²SCAN relaxation in a fixed cell, 14 runs (112 atoms, 12 k-points, spin-polarised): from 2.2 min (5 steps) to 26 min (30 steps) on 16 vCPUs, summing to 80 min.", "Together these used 54 vCPU-hours.", "Its runs, timed or not, include those on the perfect crystal, but not any shared ones behind its elements' energies and its competing phases."]}}